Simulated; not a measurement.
{"material": "amorphous Ta₀.₆Hf₀.₄O₂.₃ on GaAs", "family": "amorphous insulators on silicon, germanium and other cubic channels", "design": {"channel": "GaAs", "host": "Ta", "guest": "Hf", "share": 0.4, "nitrogen": 0}, "what": "one cell of amorphous Ta₀.₆Hf₀.₄O₂.₃", "formula": "Hf12Ta18O69", "method": "Quenched from the melt with the learned potential PET-MAD, which also gave the vibrations, and relaxed with its cell in r²SCAN (our DFT code). The gap with vibrations is from one snapshot, so its difference from the gap at rest is noisy. A gap is at Γ. It passes over one filled level for every 20 anions, and up to as many empty ones that are spread over fewer than ten atoms. The optical permittivity is from r²SCAN in VASP.", "check_against_measurements": {"summary": "This method failed its check, against internal photoemission from one group on 12 channels and photoemission from seven groups on silicon. Between channels, a change in the insulator's conduction edge over the channel's valence edge was 0.68 eV off (root mean square), where 0.5 was allowed and predicting no change gives 0.70. A change of insulator was 0.69 eV off for electrons, against 0.64, and 0.87 for holes, against 0.92. Without silica, both were about twice as far off as predicting no change. Against internal photoemission, the conduction edges of insulators other than silica lay 0.5 eV too low on silicon, on average, and 0.5 eV too high on germanium. Barriers for holes were 0.7 eV too high on average, and Al₂O₃'s and HfO₂'s on silicon 0.9 to 2.3 eV too high. Nine of the alloy channels weren't compared, SiGe among them. The channel's gap, which the barrier for electrons subtracts, is unchecked, as are the density, the permittivity and the bonds.", "properties": {}}, "caveats": ["By our own rule, a cell is partly crystallised if its cations' strongest Bragg peak is over half a perfect crystal's. Glassy ones have 0.15 to 0.4 of it, and some lie between.", "The hybrid's gaps of these glasses can miss those of real films by about 2 eV either way. Silica's is 9.9 eV against a measured 8.9 (Afanas'ev and Stesmans, 2000)."], "quench_ps": 14.1, "partly_crystallised": false, "density_g_cm3": 7.232, "optical_permittivity_zz": 3.94, "gap_ev": {"r2scan": 4.234, "hse06": 5.319, "dielectric_dependent_pbe0": 6.121, "dielectric_dependent_pbe0_with_vibrations": 5.712}, "cations": {"Hf": {"anions_around": 6.167, "median_bond_angstrom": 2.094}, "Ta": {"anions_around": 5.333, "median_bond_angstrom": 1.936}}, "largest_force_left_ev_angstrom": 0.059, "structure_from_learned_potential": {"lattice_angstrom": [[11.45, 0.0, 0.0], [0.0, 11.45, 0.0], [0.0, 0.0, 11.45]], "sites_fractional": [["Hf", 0.2388, 0.8465, 0.4992], ["O", 0.4932, 0.3333, 0.0886], ["O", 0.0712, 0.8431, 0.597], ["O", 0.1196, 0.6632, 0.1588], ["Hf", 0.3315, 0.4225, 0.0833], ["Ta", 0.5555, 0.865, 0.5387], ["Ta", 0.5676, 0.071, 0.792], ["Ta", 0.8459, 0.2057, 0.9453], ["O", 0.6562, 0.537, 0.9877], ["O", 0.6749, 0.6251, 0.3455], ["O", 0.8214, 0.5576, 0.832], ["Ta", 0.0039, 0.4276, 0.4476], ["O", 0.6898, 0.123, 0.687], ["O", 0.8104, 0.4772, 0.1748], ["O", 0.4058, 0.7902, 0.5581], ["Ta", 0.3422, 0.0197, 0.2361], ["Ta", 0.3773, 0.6181, 0.6376], ["O", 0.4617, 0.6418, 0.7697], ["Hf", 0.5912, 0.371, 0.9501], ["O", 0.6108, 0.3738, 0.3484], ["O", 0.1929, 0.199, 0.433], ["O", 0.7046, 0.5334, 0.619], ["O", 0.3388, 0.3188, 0.2426], ["O", 0.7634, 0.2182, 0.4315], ["O", 0.2949, 0.0079, 0.585], ["Hf", 0.5029, 0.2589, 0.2564], ["O", 0.9201, 0.1088, 0.5925], ["O", 0.1649, 0.4284, 0.376], ["Ta", 0.7448, 0.6579, 0.719], ["Hf", 0.054, 0.6754, 0.6673], ["Hf", 0.3566, 0.3239, 0.7434], ["O", 0.8299, 0.9626, 0.4543], ["O", 0.0665, 0.3297, 0.7935], ["O", 0.1953, 0.5195, 0.9855], ["Hf", 0.1597, 0.2698, 0.2733], ["Hf", 0.8483, 0.6138, 0.2923], ["O", 0.532, 0.9463, 0.6964], ["Ta", 0.2766, 0.8753, 0.961], ["O", 0.1642, 0.3438, 0.1139], ["O", 0.3058, 0.478, 0.6821], ["Ta", 0.1812, 0.5881, 0.2896], ["O", 0.3287, 0.9305, 0.3702], ["O", 0.8105, 0.0716, 0.0296], ["O", 0.5607, 0.7063, 0.1076], ["O", 0.2606, 0.0373, 0.9435], ["O", 0.6165, 0.0147, 0.4971], ["Ta", 0.1103, 0.36, 0.9482], ["O", 0.6471, 0.1957, 0.9244], ["O", 0.7936, 0.7557, 0.21], ["O", 0.4148, 0.2752, 0.5779], ["O", 0.011, 0.5513, 0.3122], ["O", 0.4767, 0.1029, 0.1625], ["Ta", 0.6345, 0.7802, 0.2318], ["O", 0.9107, 0.6665, 0.035], ["O", 0.4177, 0.1406, 0.7837], ["Ta", 0.0759, 0.6414, 0.9964], ["Hf", 0.6297, 0.5095, 0.4624], ["O", 0.9956, 0.2415, 0.0008], ["O", 0.2757, 0.3254, 0.912], ["O", 0.6539, 0.7174, 0.8469], ["O", 0.2098, 0.1084, 0.2174], ["O", 0.7807, 0.3586, 0.9723], ["O", 0.084, 0.0602, 0.7585], ["O", 0.642, 0.9322, 0.1778], ["O", 0.2218, 0.7033, 0.3913], ["O", 0.5595, 0.8194, 0.3761], ["Ta", 0.523, 0.6595, 0.9415], ["O", 0.0194, 0.3078, 0.555], ["Hf", 0.7908, 0.3227, 0.2877], ["Hf", 0.6376, 0.0704, 0.0759], ["O", 0.8297, 0.4583, 0.4124], ["Ta", 0.3241, 0.1585, 0.5122], ["O", 0.6619, 0.7642, 0.601], ["Ta", 0.7615, 0.0961, 0.5348], ["O", 0.5769, 0.9866, 0.9319], ["O", 0.9152, 0.7281, 0.418], ["O", 0.4741, 0.5583, 0.516], ["Ta", 0.8251, 0.529, 0.9965], ["O", 0.8835, 0.731, 0.6768], ["O", 0.9737, 0.3034, 0.3061], ["Ta", 0.0273, 0.1969, 0.6885], ["O", 0.2208, 0.2082, 0.6712], ["O", 0.4427, 0.5174, 0.9723], ["O", 0.988, 0.473, 0.9841], ["O", 0.6825, 0.2194, 0.1888], ["O", 0.8885, 0.1933, 0.7925], ["O", 0.2752, 0.8753, 0.7929], ["O", 0.0227, 0.5434, 0.5603], ["Hf", 0.2557, 0.0453, 0.767], ["O", 0.4077, 0.7721, 0.9541], ["O", 0.1351, 0.799, 0.9818], ["Ta", 0.9636, 0.8697, 0.47], ["O", 0.3149, 0.5441, 0.2068], ["O", 0.3287, 0.9033, 0.1263], ["O", 0.5149, 0.3633, 0.8007], ["O", 0.07, 0.6406, 0.8294], ["O", 0.4217, 0.144, 0.3742], ["O", 0.0914, 0.9142, 0.3887], ["O", 0.226, 0.6928, 0.6198]]}, "structure_after_r2scan": {"lattice_angstrom": [[11.269, -0.267, 0.169], [-0.267, 11.822, -0.039], [0.169, -0.039, 11.216]], "sites_fractional": [["Hf", 0.2383, 0.842, 0.5041], ["O", 0.4958, 0.3353, 0.0873], ["O", 0.0837, 0.8324, 0.6125], ["O", 0.1521, 0.669, 0.1634], ["Hf", 0.3334, 0.4151, 0.0874], ["Ta", 0.5573, 0.8671, 0.5418], ["Ta", 0.5595, 0.0787, 0.7905], ["Ta", 0.8316, 0.2112, 0.9388], ["O", 0.6597, 0.5406, 0.9738], ["O", 0.6804, 0.6183, 0.326], ["O", 0.8424, 0.5951, 0.8317], ["Ta", 0.9989, 0.4348, 0.4515], ["O", 0.6883, 0.1264, 0.6791], ["O", 0.8075, 0.4693, 0.1659], ["O", 0.4065, 0.7892, 0.5616], ["Ta", 0.3346, 0.0246, 0.236], ["Ta", 0.3784, 0.6126, 0.6313], ["O", 0.4646, 0.636, 0.7644], ["Hf", 0.5896, 0.3771, 0.9403], ["O", 0.6125, 0.3706, 0.3484], ["O", 0.1876, 0.1973, 0.4419], ["O", 0.7041, 0.5519, 0.6188], ["O", 0.3376, 0.3157, 0.2482], ["O", 0.7647, 0.2073, 0.4197], ["O", 0.2908, 0.0067, 0.5886], ["Hf", 0.5035, 0.2598, 0.2527], ["O", 0.9264, 0.1169, 0.5799], ["O", 0.1639, 0.4301, 0.3801], ["Ta", 0.7457, 0.6734, 0.7167], ["Hf", 0.0556, 0.6727, 0.6813], ["Hf", 0.3547, 0.3238, 0.7398], ["O", 0.8318, 0.9477, 0.4781], ["O", 0.0746, 0.3242, 0.7955], ["O", 0.199, 0.5139, 0.9996], ["Hf", 0.1558, 0.2672, 0.2821], ["Hf", 0.8584, 0.6215, 0.2671], ["O", 0.5242, 0.956, 0.6931], ["Ta", 0.2711, 0.8718, 0.965], ["O", 0.1625, 0.3343, 0.1165], ["O", 0.3105, 0.4705, 0.6745], ["Ta", 0.1939, 0.5859, 0.296], ["O", 0.3235, 0.9345, 0.371], ["O", 0.8034, 0.0742, 0.0156], ["O", 0.5612, 0.7047, 0.1034], ["O", 0.2477, 0.0296, 0.9512], ["O", 0.616, 0.0117, 0.4853], ["Ta", 0.107, 0.363, 0.9529], ["O", 0.642, 0.2009, 0.9209], ["O", 0.7988, 0.77, 0.2072], ["O", 0.4186, 0.2675, 0.5746], ["O", 0.0168, 0.5539, 0.3085], ["O", 0.4712, 0.1091, 0.1553], ["Ta", 0.6379, 0.7819, 0.2284], ["O", 0.923, 0.6441, 0.0768], ["O", 0.41, 0.1428, 0.7868], ["Ta", 0.0877, 0.6354, 0.0103], ["Hf", 0.6392, 0.5114, 0.4528], ["O", 0.9754, 0.259, 0.0084], ["O", 0.2773, 0.3292, 0.9137], ["O", 0.652, 0.7242, 0.8503], ["O", 0.2019, 0.108, 0.2224], ["O", 0.7783, 0.3701, 0.9459], ["O", 0.0718, 0.0615, 0.7588], ["O", 0.6329, 0.9314, 0.1768], ["O", 0.2399, 0.6979, 0.3982], ["O", 0.5689, 0.8076, 0.3811], ["Ta", 0.5154, 0.6589, 0.9411], ["O", 0.015, 0.3201, 0.56], ["Hf", 0.7923, 0.3232, 0.284], ["Hf", 0.632, 0.066, 0.0758], ["O", 0.8264, 0.4567, 0.4114], ["Ta", 0.3211, 0.1525, 0.5134], ["O", 0.666, 0.7804, 0.6122], ["Ta", 0.7646, 0.0922, 0.5283], ["O", 0.5638, 0.9923, 0.9295], ["O", 0.9015, 0.7179, 0.4138], ["O", 0.4811, 0.562, 0.5062], ["Ta", 0.8262, 0.5261, 0.9902], ["O", 0.8892, 0.7491, 0.6575], ["O", 0.9732, 0.3076, 0.3075], ["Ta", 0.0317, 0.1973, 0.6836], ["O", 0.2203, 0.2035, 0.6727], ["O", 0.4455, 0.5111, 0.9699], ["O", 0.9911, 0.48, 0.9643], ["O", 0.6842, 0.2203, 0.1797], ["O", 0.8866, 0.1968, 0.7869], ["O", 0.2723, 0.8786, 0.7943], ["O", 0.0147, 0.5492, 0.566], ["Hf", 0.2438, 0.0425, 0.7745], ["O", 0.3904, 0.7557, 0.9555], ["O", 0.1254, 0.7998, 0.9959], ["Ta", 0.9518, 0.8449, 0.4948], ["O", 0.3269, 0.5352, 0.2125], ["O", 0.333, 0.9079, 0.1254], ["O", 0.5185, 0.3623, 0.7884], ["O", 0.0952, 0.6469, 0.8422], ["O", 0.4184, 0.1416, 0.3689], ["O", 0.0843, 0.8898, 0.4059], ["O", 0.2257, 0.6785, 0.6247]]}, "run_times": ["r²SCAN and HSE06 on the channel's crystal in our DFT code (8 atoms): 46 s on 16 vCPUs (Intel Xeon).", "melt, quench and vibrations of the glass with PET-MAD, 6 runs (99 atoms): 2,014 to 2,420 s each on 4 vCPUs (AMD EPYC).", "r²SCAN relaxation of the glass in our DFT code, 6 runs (99 atoms): 110 to 450 s each on 16 vCPUs (AMD EPYC, Intel Xeon).", "levels of the glass in our DFT code, once with HSE06 and twice with dielectric-dependent PBE0, 6 runs (99 atoms): 310 to 580 s each on 16 vCPUs (AMD EPYC, Intel Xeon).", "melt and quench of the insulator on the channel with PET-MAD, 10 runs (222 atoms): 1,087 to 1,449 s each on 16 vCPUs (AMD EPYC).", "r²SCAN relaxation of the stack in our DFT code, 10 runs (222 atoms): 251 to 593 s each on 16 vCPUs (AMD EPYC, Intel Xeon)."]}